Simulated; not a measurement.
{"material": "amorphous Sr₀.₇Y₀.₃O₁.₁₅ on GaN", "family": "amorphous insulators on GaN and silicon carbide", "design": {"channel": "GaN", "host": "Sr", "guest": "Y", "share": 0.3, "nitrogen": 0}, "what": "one periodic stack of amorphous Sr₀.₇Y₀.₃O₁.₁₅ and GaN(0001), with two interfaces", "formula": "Ga120Sr33Y14H18N120O63", "method": "Quenched from the melt with the learned potential PET-MAD, and partly relaxed in r²SCAN with the channel's inner planes held. The barriers use this stack's line-up, HSE06 edges for the channel, and dielectric-dependent PBE0 edges for the vibrating glass. The channel is two mirrored halves, whose backs are capped with hydrogen and face each other across a gap.", "check_against_measurements": {"summary": "Barriers for holes were compared with 18 photoemission values from three groups, mostly of simple oxides on GaN. A change of insulator within one group's values was 0.63 eV off, against 1.03 eV for predicting no change, but among the metal oxides alone it was hardly better than predicting no change. Barriers for electrons failed the same check (1.6 eV off, no better than no change), and oxynitrides, the interface's own dipole and the other properties are unchecked.", "properties": {"barrier for holes": {"bar": "missed, with an error in a change of 0.63 eV, where 0.5 was allowed and predicting no change gives 1.03", "least_change_taken_as_resolved": "0.65 eV"}}, "failed": {"barrier for electrons": "an error in a change of 1.63 eV, against a bar of 0.50 and 1.60 for predicting no change"}}, "known_limit": "Against 12 measured cases on GaN and SiC, ten of this method's conduction edges were within about 0.8 eV, as often high as low. MgO's was about 3 eV too low, and that of an oxide of Al and Ti 1.5 eV too high. So a change in the barrier for electrons between insulators was no better than predicting none.", "caveats": ["By our own rule, a cell is partly crystallised if its cations' strongest Bragg peak is over half a perfect crystal's. Glassy ones have 0.15 to 0.4 of it, and some lie between.", "The hybrid's gaps of these glasses can miss those of real films by about 2 eV either way. Silica's is 9.9 eV against a measured 8.9 (Afanas'ev and Stesmans, 2000), and MgO's barriers on GaN are 2.3 eV for holes and 0.1 for electrons, against a measured 1.2 and 2.8 (Supardan and colleagues, 2019)."], "quench_ps": 13.8, "partly_crystallised": false, "strongest_bragg_peak_of_the_cations": 0.299, "barriers_ev": {"electrons": 1.027, "holes": 0.489}, "r2scan_gap_at_one_k_point_ev": 1.92, "largest_force_left_ev_angstrom": 0.088, "structure_from_learned_potential": {"lattice_angstrom": [[9.567, 5.524, 0.0], [-9.567, 5.524, 0.0], [0.0, 0.0, 51.903]], "sites_fractional": [["Ga", 0.0139, 0.5022, 0.5423], ["Ga", 0.1685, 0.8352, 0.5425], ["Ga", 0.0045, 0.0062, 0.542], ["Ga", 0.1641, 0.3355, 0.5315], ["Ga", 0.3366, 0.6704, 0.5335], ["Ga", 0.3452, 0.1703, 0.5407], ["Ga", 0.5035, 0.4967, 0.5424], ["Ga", 0.6697, 0.8332, 0.5412], ["Ga", 0.5003, 0.9986, 0.5415], ["Ga", 0.6764, 0.3381, 0.5399], ["Ga", 0.8312, 0.6655, 0.5426], ["Ga", 0.8335, 0.1648, 0.5428], ["N", 0.1707, 0.6721, 0.5278], ["N", 0.3336, 0.9989, 0.5286], ["N", 0.1743, 0.1716, 0.5284], ["N", 0.3367, 0.5016, 0.5281], ["N", 0.5042, 0.8348, 0.5272], ["N", 0.5071, 0.3368, 0.5276], ["N", 0.6649, 0.6641, 0.5286], ["N", 0.8369, 0.0013, 0.5289], ["N", 0.668, 0.1648, 0.5287], ["N", 0.8478, 0.5077, 0.529], ["N", 0.0016, 0.8359, 0.5298], ["N", 0.9952, 0.3301, 0.527], ["Ga", 0.1646, 0.6675, 0.4899], ["Ga", 0.3333, 0.9991, 0.491], ["Ga", 0.1674, 0.1638, 0.4899], ["Ga", 0.3366, 0.5011, 0.4889], ["Ga", 0.5031, 0.8362, 0.4897], ["Ga", 0.5013, 0.3339, 0.4905], ["Ga", 0.6671, 0.6665, 0.4911], ["Ga", 0.8341, 0.0006, 0.4912], ["Ga", 0.6668, 0.1665, 0.4911], ["Ga", 0.8352, 0.5019, 0.4913], ["Ga", 0.9996, 0.8329, 0.4917], ["Ga", 0.9955, 0.3326, 0.4895], ["N", 0.0, 0.5, 0.4782], ["N", 0.1667, 0.8333, 0.4782], ["N", 0.0, 0.0, 0.4782], ["N", 0.1667, 0.3333, 0.4782], ["N", 0.3333, 0.6667, 0.4782], ["N", 0.3333, 0.1667, 0.4782], ["N", 0.5, 0.5, 0.4782], ["N", 0.6667, 0.8333, 0.4782], ["N", 0.5, 0.0, 0.4782], ["N", 0.6667, 0.3333, 0.4782], ["N", 0.8333, 0.6667, 0.4782], ["N", 0.8333, 0.1667, 0.4782], ["Ga", 0.0, 0.5, 0.4405], ["Ga", 0.1667, 0.8333, 0.4405], ["Ga", 0.0, 0.0, 0.4405], ["Ga", 0.1667, 0.3333, 0.4405], ["Ga", 0.3333, 0.6667, 0.4405], ["Ga", 0.3333, 0.1667, 0.4405], ["Ga", 0.5, 0.5, 0.4405], ["Ga", 0.6667, 0.8333, 0.4405], ["Ga", 0.5, 0.0, 0.4405], ["Ga", 0.6667, 0.3333, 0.4405], ["Ga", 0.8333, 0.6667, 0.4405], ["Ga", 0.8333, 0.1667, 0.4405], ["N", 0.1667, 0.6667, 0.4282], ["N", 0.3333, 1.0, 0.4282], ["N", 0.1667, 0.1667, 0.4282], ["N", 0.3333, 0.5, 0.4282], ["N", 0.5, 0.8333, 0.4282], ["N", 0.5, 0.3333, 0.4282], ["N", 0.6667, 0.6667, 0.4282], ["N", 0.8333, 1.0, 0.4282], ["N", 0.6667, 0.1667, 0.4282], ["N", 0.8333, 0.5, 0.4282], ["N", 0.0, 0.8333, 0.4282], ["N", 1.0, 0.3333, 0.4282], ["Ga", 0.1667, 0.6667, 0.3905], ["Ga", 0.3333, 1.0, 0.3905], ["Ga", 0.1667, 0.1667, 0.3905], ["Ga", 0.3333, 0.5, 0.3905], ["Ga", 0.5, 0.8333, 0.3905], ["Ga", 0.5, 0.3333, 0.3905], ["Ga", 0.6667, 0.6667, 0.3905], ["Ga", 0.8333, 1.0, 0.3905], ["Ga", 0.6667, 0.1667, 0.3905], ["Ga", 0.8333, 0.5, 0.3905], ["Ga", 0.0, 0.8333, 0.3905], ["Ga", 1.0, 0.3333, 0.3905], ["N", 0.0, 0.5, 0.3781], ["N", 0.1667, 0.8333, 0.3781], ["N", 0.0, 0.0, 0.3781], ["N", 0.1667, 0.3333, 0.3781], ["N", 0.3333, 0.6667, 0.3781], ["N", 0.3333, 0.1667, 0.3781], ["N", 0.5, 0.5, 0.3781], ["N", 0.6667, 0.8333, 0.3781], ["N", 0.5, 0.0, 0.3781], ["N", 0.6667, 0.3333, 0.3781], ["N", 0.8333, 0.6667, 0.3781], ["N", 0.8333, 0.1667, 0.3781], ["Ga", 0.0, 0.5, 0.3404], ["Ga", 0.1667, 0.8333, 0.3404], ["Ga", 0.0, 0.0, 0.3404], ["Ga", 0.1667, 0.3333, 0.3404], ["Ga", 0.3333, 0.6667, 0.3404], ["Ga", 0.3333, 0.1667, 0.3404], ["Ga", 0.5, 0.5, 0.3404], ["Ga", 0.6667, 0.8333, 0.3404], ["Ga", 0.5, 0.0, 0.3404], ["Ga", 0.6667, 0.3333, 0.3404], ["Ga", 0.8333, 0.6667, 0.3404], ["Ga", 0.8333, 0.1667, 0.3404], ["N", 0.1667, 0.6667, 0.3281], ["N", 0.3333, 1.0, 0.3281], ["N", 0.1667, 0.1667, 0.3281], ["N", 0.3333, 0.5, 0.3281], ["N", 0.5, 0.8333, 0.3281], ["N", 0.5, 0.3333, 0.3281], ["N", 0.6667, 0.6667, 0.3281], ["N", 0.8333, 1.0, 0.3281], ["N", 0.6667, 0.1667, 0.3281], ["N", 0.8333, 0.5, 0.3281], ["N", 0.0, 0.8333, 0.3281], ["N", 1.0, 0.3333, 0.3281], ["H", 0.3333, 1.0, 0.3084], ["H", 0.1667, 0.1667, 0.3084], ["H", 0.3333, 0.5, 0.3084], ["H", 0.5, 0.8333, 0.3084], ["H", 0.6667, 0.6667, 0.3084], ["H", 0.6667, 0.1667, 0.3084], ["H", 0.8333, 0.5, 0.3084], ["H", 0.0, 0.8333, 0.3084], ["H", 1.0, 0.3333, 0.3084], ["Ga", 0.9966, 0.5113, 0.9972], ["Ga", 0.178, 0.8422, 0.9977], ["Ga", 0.0015, 0.9965, 0.9962], ["Ga", 0.1649, 0.3345, 0.9975], ["Ga", 0.3272, 0.6587, 0.9992], ["Ga", 0.3413, 0.169, 0.0086], ["Ga", 0.4894, 0.492, 0.9979], ["Ga", 0.6588, 0.8462, 0.0024], ["Ga", 0.519, 0.9988, 0.0017], ["Ga", 0.6705, 0.3349, 0.0007], ["Ga", 0.8267, 0.6688, 0.998], ["Ga", 0.8295, 0.1616, 0.0038], ["N", 0.1659, 0.6706, 0.0116], ["N", 0.3476, 0.0032, 0.0125], ["N", 0.1681, 0.1646, 0.0109], ["N", 0.3281, 0.4937, 0.0125], ["N", 0.4875, 0.8238, 0.0148], ["N", 0.5061, 0.3376, 0.0141], ["N", 0.6578, 0.6703, 0.0102], ["N", 0.8398, 0.0001, 0.0127], ["N", 0.6702, 0.17, 0.0144], ["N", 0.8317, 0.5063, 0.0122], ["N", 0.0025, 0.833, 0.0104], ["N", 0.9964, 0.3361, 0.0104], ["Ga", 0.1667, 0.6672, 0.0491], ["Ga", 0.3343, 0.997, 0.0508], ["Ga", 0.1638, 0.1665, 0.0499], ["Ga", 0.3332, 0.4996, 0.0495], ["Ga", 0.4975, 0.831, 0.0513], ["Ga", 0.5033, 0.3367, 0.0513], ["Ga", 0.6654, 0.6663, 0.049], ["Ga", 0.8349, 0.9994, 0.0506], ["Ga", 0.6666, 0.1675, 0.0514], ["Ga", 0.8346, 0.5019, 0.0495], ["Ga", 0.0003, 0.8328, 0.0485], ["Ga", 0.0008, 0.3358, 0.0493], ["N", 0.0, 0.5, 0.0624], ["N", 0.1667, 0.8333, 0.0624], ["N", 0.0, 0.0, 0.0624], ["N", 0.1667, 0.3333, 0.0624], ["N", 0.3333, 0.6667, 0.0624], ["N", 0.3333, 0.1667, 0.0624], ["N", 0.5, 0.5, 0.0624], ["N", 0.6667, 0.8333, 0.0624], ["N", 0.5, 0.0, 0.0624], ["N", 0.6667, 0.3333, 0.0624], ["N", 0.8333, 0.6667, 0.0624], ["N", 0.8333, 0.1667, 0.0624], ["Ga", 0.0, 0.5, 0.1001], ["Ga", 0.1667, 0.8333, 0.1001], ["Ga", 0.0, 0.0, 0.1001], ["Ga", 0.1667, 0.3333, 0.1001], ["Ga", 0.3333, 0.6667, 0.1001], ["Ga", 0.3333, 0.1667, 0.1001], ["Ga", 0.5, 0.5, 0.1001], ["Ga", 0.6667, 0.8333, 0.1001], ["Ga", 0.5, 0.0, 0.1001], ["Ga", 0.6667, 0.3333, 0.1001], ["Ga", 0.8333, 0.6667, 0.1001], ["Ga", 0.8333, 0.1667, 0.1001], ["N", 0.1667, 0.6667, 0.1124], ["N", 0.3333, 1.0, 0.1124], ["N", 0.1667, 0.1667, 0.1124], ["N", 0.3333, 0.5, 0.1124], ["N", 0.5, 0.8333, 0.1124], ["N", 0.5, 0.3333, 0.1124], ["N", 0.6667, 0.6667, 0.1124], ["N", 0.8333, 1.0, 0.1124], ["N", 0.6667, 0.1667, 0.1124], ["N", 0.8333, 0.5, 0.1124], ["N", 0.0, 0.8333, 0.1124], ["N", 1.0, 0.3333, 0.1124], ["Ga", 0.1667, 0.6667, 0.1501], ["Ga", 0.3333, 1.0, 0.1501], ["Ga", 0.1667, 0.1667, 0.1501], ["Ga", 0.3333, 0.5, 0.1501], ["Ga", 0.5, 0.8333, 0.1501], ["Ga", 0.5, 0.3333, 0.1501], ["Ga", 0.6667, 0.6667, 0.1501], ["Ga", 0.8333, 1.0, 0.1501], ["Ga", 0.6667, 0.1667, 0.1501], ["Ga", 0.8333, 0.5, 0.1501], ["Ga", 0.0, 0.8333, 0.1501], ["Ga", 1.0, 0.3333, 0.1501], ["N", 0.0, 0.5, 0.1625], ["N", 0.1667, 0.8333, 0.1625], ["N", 0.0, 0.0, 0.1625], ["N", 0.1667, 0.3333, 0.1625], ["N", 0.3333, 0.6667, 0.1625], ["N", 0.3333, 0.1667, 0.1625], ["N", 0.5, 0.5, 0.1625], ["N", 0.6667, 0.8333, 0.1625], ["N", 0.5, 0.0, 0.1625], ["N", 0.6667, 0.3333, 0.1625], ["N", 0.8333, 0.6667, 0.1625], ["N", 0.8333, 0.1667, 0.1625], ["Ga", 0.0, 0.5, 0.2002], ["Ga", 0.1667, 0.8333, 0.2002], ["Ga", 0.0, 0.0, 0.2002], ["Ga", 0.1667, 0.3333, 0.2002], ["Ga", 0.3333, 0.6667, 0.2002], ["Ga", 0.3333, 0.1667, 0.2002], ["Ga", 0.5, 0.5, 0.2002], ["Ga", 0.6667, 0.8333, 0.2002], ["Ga", 0.5, 0.0, 0.2002], ["Ga", 0.6667, 0.3333, 0.2002], ["Ga", 0.8333, 0.6667, 0.2002], ["Ga", 0.8333, 0.1667, 0.2002], ["N", 0.1667, 0.6667, 0.2125], ["N", 0.3333, 1.0, 0.2125], ["N", 0.1667, 0.1667, 0.2125], ["N", 0.3333, 0.5, 0.2125], ["N", 0.5, 0.8333, 0.2125], ["N", 0.5, 0.3333, 0.2125], ["N", 0.6667, 0.6667, 0.2125], ["N", 0.8333, 1.0, 0.2125], ["N", 0.6667, 0.1667, 0.2125], ["N", 0.8333, 0.5, 0.2125], ["N", 0.0, 0.8333, 0.2125], ["N", 1.0, 0.3333, 0.2125], ["H", 0.3333, 1.0, 0.2321], ["H", 0.1667, 0.1667, 0.2321], ["H", 0.3333, 0.5, 0.2321], ["H", 0.5, 0.8333, 0.2321], ["H", 0.6667, 0.6667, 0.2321], ["H", 0.6667, 0.1667, 0.2321], ["H", 0.8333, 0.5, 0.2321], ["H", 0.0, 0.8333, 0.2321], ["H", 1.0, 0.3333, 0.2321], ["O", 0.979, 0.4241, 0.7541], ["O", 0.0968, 0.9668, 0.8167], ["O", 0.4182, 0.6131, 0.6233], ["Sr", 0.224, 0.2743, 0.5909], ["O", 0.3551, 0.858, 0.6389], ["O", 0.6843, 0.8779, 0.6299], ["O", 0.6178, 0.1849, 0.6202], ["O", 0.1524, 0.3225, 0.9629], ["O", 0.0495, 0.1452, 0.6741], ["O", 0.9135, 0.6698, 0.6913], ["Y", 0.6129, 0.3196, 0.8283], ["Sr", 0.3447, 0.5811, 0.7195], ["O", 0.1863, 0.6865, 0.715], ["O", 0.2619, 0.0099, 0.6855], ["Sr", 0.1589, 0.3881, 0.7729], ["Y", 0.1263, 0.4802, 0.9402], ["Sr", 0.7444, 0.7033, 0.7166], ["Sr", 0.3426, 0.0021, 0.604], ["O", 0.8115, 0.6838, 0.5775], ["Y", 0.764, 0.3326, 0.7698], ["O", 0.1558, 0.8176, 0.5783], ["O", 0.589, 0.3004, 0.915], ["Sr", 0.9062, 0.0005, 0.821], ["O", 0.0288, 0.242, 0.8071], ["Sr", 0.4822, 0.2943, 0.7272], ["Sr", 0.0806, 0.3918, 0.6677], ["O", 0.2842, 0.3449, 0.7362], ["O", 0.7183, 0.7523, 0.8009], ["O", 0.8941, 0.3703, 0.6938], ["Sr", 0.7398, 0.8534, 0.9417], ["O", 0.4575, 0.4161, 0.9655], ["O", 0.3853, 0.2044, 0.8417], ["Sr", 0.7016, 0.9063, 0.7626], ["O", 0.3818, 0.5049, 0.8618], ["O", 0.9671, 0.76, 0.8609], ["Sr", 0.8792, 0.3808, 0.6007], ["O", 0.834, 0.4386, 0.8093], ["O", 0.3769, 0.4774, 0.8031], ["O", 0.626, 0.7001, 0.6777], ["Sr", 0.9318, 0.3345, 0.8376], ["O", 0.316, 0.5677, 0.6749], ["Sr", 0.8975, 0.6843, 0.818], ["O", 0.4845, 0.9666, 0.5759], ["Sr", 0.3073, 0.1104, 0.7904], ["O", 0.0481, 0.8994, 0.6358], ["Sr", 0.2322, 0.3078, 0.8362], ["Y", 0.6079, 0.6671, 0.6029], ["Sr", 0.8423, 0.8809, 0.6619], ["O", 0.3363, 0.2337, 0.6281], ["O", 0.8659, 0.9611, 0.7277], ["Sr", 0.2534, 0.1871, 0.9486], ["Y", 0.7809, 0.7256, 0.8796], ["O", 0.5558, 0.6888, 0.7441], ["Sr", 0.78, 0.1232, 0.711], ["O", 0.9003, 0.9003, 0.9071], ["O", 0.6295, 0.6057, 0.9109], ["Sr", 0.7151, 0.1943, 0.9331], ["O", 0.7394, 0.4835, 0.7433], ["O", 0.9618, 0.1333, 0.8616], ["O", 0.2427, 0.6526, 0.914], ["O", 0.5493, 0.3292, 0.6829], ["O", 0.2254, 0.1789, 0.9016], ["Sr", 0.174, 0.9826, 0.8602], ["Sr", 0.2335, 0.6527, 0.608], ["Sr", 0.4641, 0.3494, 0.8836], ["Y", 0.6378, 0.4635, 0.9427], ["Y", 0.1878, 0.0916, 0.6562], ["O", 0.8398, 0.1696, 0.5781], ["O", 0.0038, 0.5452, 0.9625], ["O", 0.6521, 0.5187, 0.6265], ["Y", 0.5498, 0.3346, 0.6017], ["O", 0.039, 0.0349, 0.5769], ["Sr", 0.7847, 0.473, 0.6634], ["O", 0.6417, 0.977, 0.9756], ["Sr", 0.1397, 0.7547, 0.6688], ["O", 0.3626, 0.184, 0.5756], ["Sr", 0.3627, 0.9259, 0.7219], ["O", 0.9568, 0.2786, 0.9179], ["O", 0.6522, 0.8004, 0.8594], ["Sr", 0.1213, 0.092, 0.7216], ["O", 0.5535, 0.9593, 0.6889], ["Y", 0.9599, 0.5394, 0.7215], ["O", 0.0844, 0.4931, 0.5739], ["O", 0.6518, 0.8369, 0.5757], ["Sr", 0.0129, 0.7859, 0.9409], ["Sr", 0.6943, 0.0249, 0.8727], ["O", 0.3308, 0.6494, 0.9647], ["O", 0.6782, 0.1185, 0.752], ["Sr", 0.4481, 0.6699, 0.8954], ["Sr", 0.3849, 0.8476, 0.9409], ["O", 0.474, 0.4777, 0.5774], ["Y", 0.9918, 0.8445, 0.5952], ["O", 0.7013, 0.3658, 0.574], ["O", 0.6741, 0.314, 0.9666], ["Y", 0.6639, 0.0119, 0.5997], ["O", 0.5531, 0.2953, 0.7874], ["O", 0.6618, 0.5295, 0.8458], ["O", 0.695, 0.1963, 0.8453], ["O", 0.0239, 0.5263, 0.6374], ["Sr", 0.4654, 0.4672, 0.659], ["Sr", 0.5681, 0.5306, 0.7737], ["Y", 0.5398, 0.622, 0.832], ["O", 0.7959, 0.6671, 0.9629], ["O", 0.9947, 0.9898, 0.9611], ["O", 0.2987, 0.0673, 0.7457], ["Y", 0.487, 0.7728, 0.6589], ["Sr", 0.504, 0.1067, 0.6631], ["O", 0.2239, 0.9041, 0.964], ["Y", 0.0128, 0.1323, 0.9015], ["O", 0.6016, 0.9346, 0.9148]]}, "structure_after_r2scan": {"lattice_angstrom": [[9.567, 5.524, 0.0], [-9.567, 5.524, 0.0], [0.0, 0.0, 51.903]], "sites_fractional": [["Ga", 0.0104, 0.4998, 0.5424], ["Ga", 0.1648, 0.8325, 0.5425], ["Ga", 0.0021, 0.0049, 0.542], ["Ga", 0.162, 0.335, 0.5322], ["Ga", 0.3354, 0.67, 0.5344], ["Ga", 0.3419, 0.1686, 0.5408], ["Ga", 0.5009, 0.4948, 0.5424], ["Ga", 0.667, 0.831, 0.5415], ["Ga", 0.4973, 0.9969, 0.5414], ["Ga", 0.6728, 0.3361, 0.5402], ["Ga", 0.8278, 0.6635, 0.5427], ["Ga", 0.8296, 0.1618, 0.543], ["N", 0.1684, 0.6696, 0.528], ["N", 0.3304, 0.997, 0.5286], ["N", 0.1717, 0.1707, 0.5284], ["N", 0.3345, 0.5008, 0.528], ["N", 0.5026, 0.8339, 0.5272], ["N", 0.5044, 0.3349, 0.5275], ["N", 0.6623, 0.6623, 0.5285], ["N", 0.8342, 0.9993, 0.5289], ["N", 0.6654, 0.1637, 0.5287], ["N", 0.8445, 0.5056, 0.5291], ["N", 0.9986, 0.8343, 0.5296], ["N", 0.9924, 0.3278, 0.5272], ["Ga", 0.1647, 0.6674, 0.4902], ["Ga", 0.3329, 0.999, 0.4912], ["Ga", 0.1672, 0.1641, 0.4901], ["Ga", 0.3364, 0.5011, 0.4893], ["Ga", 0.5027, 0.8359, 0.4899], ["Ga", 0.5011, 0.3337, 0.4907], ["Ga", 0.6667, 0.6663, 0.4913], ["Ga", 0.8336, 0.0003, 0.4914], ["Ga", 0.6665, 0.1663, 0.4913], ["Ga", 0.8349, 0.5017, 0.4915], ["Ga", 0.9991, 0.8328, 0.4918], ["Ga", 0.9953, 0.3322, 0.4898], ["N", 0.0, 0.5, 0.4782], ["N", 0.1667, 0.8333, 0.4782], ["N", 0.0, 0.0, 0.4782], ["N", 0.1667, 0.3333, 0.4782], ["N", 0.3333, 0.6667, 0.4782], ["N", 0.3333, 0.1667, 0.4782], ["N", 0.5, 0.5, 0.4782], ["N", 0.6667, 0.8333, 0.4782], ["N", 0.5, 0.0, 0.4782], ["N", 0.6667, 0.3333, 0.4782], ["N", 0.8333, 0.6667, 0.4782], ["N", 0.8333, 0.1667, 0.4782], ["Ga", 0.0, 0.5, 0.4405], ["Ga", 0.1667, 0.8333, 0.4405], ["Ga", 0.0, 0.0, 0.4405], ["Ga", 0.1667, 0.3333, 0.4405], ["Ga", 0.3333, 0.6667, 0.4405], ["Ga", 0.3333, 0.1667, 0.4405], ["Ga", 0.5, 0.5, 0.4405], ["Ga", 0.6667, 0.8333, 0.4405], ["Ga", 0.5, 0.0, 0.4405], ["Ga", 0.6667, 0.3333, 0.4405], ["Ga", 0.8333, 0.6667, 0.4405], ["Ga", 0.8333, 0.1667, 0.4405], ["N", 0.1667, 0.6667, 0.4282], ["N", 0.3333, 1.0, 0.4282], ["N", 0.1667, 0.1667, 0.4282], ["N", 0.3333, 0.5, 0.4282], ["N", 0.5, 0.8333, 0.4282], ["N", 0.5, 0.3333, 0.4282], ["N", 0.6667, 0.6667, 0.4282], ["N", 0.8333, 1.0, 0.4282], ["N", 0.6667, 0.1667, 0.4282], ["N", 0.8333, 0.5, 0.4282], ["N", 0.0, 0.8333, 0.4282], ["N", 1.0, 0.3333, 0.4282], ["Ga", 0.1667, 0.6667, 0.3905], ["Ga", 0.3333, 1.0, 0.3905], ["Ga", 0.1667, 0.1667, 0.3905], ["Ga", 0.3333, 0.5, 0.3905], ["Ga", 0.5, 0.8333, 0.3905], ["Ga", 0.5, 0.3333, 0.3905], ["Ga", 0.6667, 0.6667, 0.3905], ["Ga", 0.8333, 1.0, 0.3905], ["Ga", 0.6667, 0.1667, 0.3905], ["Ga", 0.8333, 0.5, 0.3905], ["Ga", 0.0, 0.8333, 0.3905], ["Ga", 1.0, 0.3333, 0.3905], ["N", 0.0, 0.5, 0.3781], ["N", 0.1667, 0.8333, 0.3781], ["N", 0.0, 0.0, 0.3781], ["N", 0.1667, 0.3333, 0.3781], ["N", 0.3333, 0.6667, 0.3781], ["N", 0.3333, 0.1667, 0.3781], ["N", 0.5, 0.5, 0.3781], ["N", 0.6667, 0.8333, 0.3781], ["N", 0.5, 0.0, 0.3781], ["N", 0.6667, 0.3333, 0.3781], ["N", 0.8333, 0.6667, 0.3781], ["N", 0.8333, 0.1667, 0.3781], ["Ga", 0.0, 0.5, 0.3404], ["Ga", 0.1667, 0.8333, 0.3404], ["Ga", 0.0, 0.0, 0.3404], ["Ga", 0.1667, 0.3333, 0.3404], ["Ga", 0.3333, 0.6667, 0.3404], ["Ga", 0.3333, 0.1667, 0.3404], ["Ga", 0.5, 0.5, 0.3404], ["Ga", 0.6667, 0.8333, 0.3404], ["Ga", 0.5, 0.0, 0.3404], ["Ga", 0.6667, 0.3333, 0.3404], ["Ga", 0.8333, 0.6667, 0.3404], ["Ga", 0.8333, 0.1667, 0.3404], ["N", 0.1667, 0.6667, 0.3281], ["N", 0.3333, 1.0, 0.3281], ["N", 0.1667, 0.1667, 0.3281], ["N", 0.3333, 0.5, 0.3281], ["N", 0.5, 0.8333, 0.3281], ["N", 0.5, 0.3333, 0.3281], ["N", 0.6667, 0.6667, 0.3281], ["N", 0.8333, 1.0, 0.3281], ["N", 0.6667, 0.1667, 0.3281], ["N", 0.8333, 0.5, 0.3281], ["N", 0.0, 0.8333, 0.3281], ["N", 1.0, 0.3333, 0.3281], ["H", 0.3333, 1.0, 0.3084], ["H", 0.1667, 0.1667, 0.3084], ["H", 0.3333, 0.5, 0.3084], ["H", 0.5, 0.8333, 0.3084], ["H", 0.6667, 0.6667, 0.3084], ["H", 0.6667, 0.1667, 0.3084], ["H", 0.8333, 0.5, 0.3084], ["H", 0.0, 0.8333, 0.3084], ["H", 1.0, 0.3333, 0.3084], ["Ga", 0.9941, 0.5069, 0.9974], ["Ga", 0.1735, 0.8402, 0.9976], ["Ga", 0.9978, 0.9944, 0.9967], ["Ga", 0.1608, 0.3338, 0.9977], ["Ga", 0.3273, 0.6595, 0.9984], ["Ga", 0.3404, 0.1696, 0.0075], ["Ga", 0.4855, 0.4888, 0.998], ["Ga", 0.6611, 0.8455, 0.003], ["Ga", 0.5181, 0.0015, 0.002], ["Ga", 0.6683, 0.3338, 0.0007], ["Ga", 0.8239, 0.6655, 0.9977], ["Ga", 0.8214, 0.1544, 0.0017], ["N", 0.1651, 0.6694, 0.0113], ["N", 0.3446, 0.0024, 0.0122], ["N", 0.1665, 0.1641, 0.0107], ["N", 0.3258, 0.4941, 0.0123], ["N", 0.4889, 0.8257, 0.0142], ["N", 0.5045, 0.337, 0.0143], ["N", 0.6556, 0.6679, 0.0102], ["N", 0.8391, 0.999, 0.0133], ["N", 0.6689, 0.1707, 0.0148], ["N", 0.8303, 0.5048, 0.0122], ["N", 0.9992, 0.8305, 0.0106], ["N", 0.9908, 0.3311, 0.0103], ["Ga", 0.1665, 0.6669, 0.0488], ["Ga", 0.3342, 0.9975, 0.0505], ["Ga", 0.1638, 0.1665, 0.0496], ["Ga", 0.3328, 0.4997, 0.0494], ["Ga", 0.4972, 0.831, 0.051], ["Ga", 0.5029, 0.3362, 0.0512], ["Ga", 0.6652, 0.666, 0.0489], ["Ga", 0.8352, 0.0003, 0.0506], ["Ga", 0.6671, 0.1679, 0.0513], ["Ga", 0.8342, 0.5016, 0.0494], ["Ga", 0.9996, 0.8323, 0.0485], ["Ga", 0.9991, 0.3344, 0.0488], ["N", 0.0, 0.5, 0.0624], ["N", 0.1667, 0.8333, 0.0624], ["N", 0.0, 0.0, 0.0624], ["N", 0.1667, 0.3333, 0.0624], ["N", 0.3333, 0.6667, 0.0624], ["N", 0.3333, 0.1667, 0.0624], ["N", 0.5, 0.5, 0.0624], ["N", 0.6667, 0.8333, 0.0624], ["N", 0.5, 0.0, 0.0624], ["N", 0.6667, 0.3333, 0.0624], ["N", 0.8333, 0.6667, 0.0624], ["N", 0.8333, 0.1667, 0.0624], ["Ga", 0.0, 0.5, 0.1001], ["Ga", 0.1667, 0.8333, 0.1001], ["Ga", 0.0, 0.0, 0.1001], ["Ga", 0.1667, 0.3333, 0.1001], ["Ga", 0.3333, 0.6667, 0.1001], ["Ga", 0.3333, 0.1667, 0.1001], ["Ga", 0.5, 0.5, 0.1001], ["Ga", 0.6667, 0.8333, 0.1001], ["Ga", 0.5, 0.0, 0.1001], ["Ga", 0.6667, 0.3333, 0.1001], ["Ga", 0.8333, 0.6667, 0.1001], ["Ga", 0.8333, 0.1667, 0.1001], ["N", 0.1667, 0.6667, 0.1124], ["N", 0.3333, 1.0, 0.1124], ["N", 0.1667, 0.1667, 0.1124], ["N", 0.3333, 0.5, 0.1124], ["N", 0.5, 0.8333, 0.1124], ["N", 0.5, 0.3333, 0.1124], ["N", 0.6667, 0.6667, 0.1124], ["N", 0.8333, 1.0, 0.1124], ["N", 0.6667, 0.1667, 0.1124], ["N", 0.8333, 0.5, 0.1124], ["N", 0.0, 0.8333, 0.1124], ["N", 1.0, 0.3333, 0.1124], ["Ga", 0.1667, 0.6667, 0.1501], ["Ga", 0.3333, 1.0, 0.1501], ["Ga", 0.1667, 0.1667, 0.1501], ["Ga", 0.3333, 0.5, 0.1501], ["Ga", 0.5, 0.8333, 0.1501], ["Ga", 0.5, 0.3333, 0.1501], ["Ga", 0.6667, 0.6667, 0.1501], ["Ga", 0.8333, 1.0, 0.1501], ["Ga", 0.6667, 0.1667, 0.1501], ["Ga", 0.8333, 0.5, 0.1501], ["Ga", 0.0, 0.8333, 0.1501], ["Ga", 1.0, 0.3333, 0.1501], ["N", 0.0, 0.5, 0.1625], ["N", 0.1667, 0.8333, 0.1625], ["N", 0.0, 0.0, 0.1625], ["N", 0.1667, 0.3333, 0.1625], ["N", 0.3333, 0.6667, 0.1625], ["N", 0.3333, 0.1667, 0.1625], ["N", 0.5, 0.5, 0.1625], ["N", 0.6667, 0.8333, 0.1625], ["N", 0.5, 0.0, 0.1625], ["N", 0.6667, 0.3333, 0.1625], ["N", 0.8333, 0.6667, 0.1625], ["N", 0.8333, 0.1667, 0.1625], ["Ga", 0.0, 0.5, 0.2002], ["Ga", 0.1667, 0.8333, 0.2002], ["Ga", 0.0, 0.0, 0.2002], ["Ga", 0.1667, 0.3333, 0.2002], ["Ga", 0.3333, 0.6667, 0.2002], ["Ga", 0.3333, 0.1667, 0.2002], ["Ga", 0.5, 0.5, 0.2002], ["Ga", 0.6667, 0.8333, 0.2002], ["Ga", 0.5, 0.0, 0.2002], ["Ga", 0.6667, 0.3333, 0.2002], ["Ga", 0.8333, 0.6667, 0.2002], ["Ga", 0.8333, 0.1667, 0.2002], ["N", 0.1667, 0.6667, 0.2125], ["N", 0.3333, 1.0, 0.2125], ["N", 0.1667, 0.1667, 0.2125], ["N", 0.3333, 0.5, 0.2125], ["N", 0.5, 0.8333, 0.2125], ["N", 0.5, 0.3333, 0.2125], ["N", 0.6667, 0.6667, 0.2125], ["N", 0.8333, 1.0, 0.2125], ["N", 0.6667, 0.1667, 0.2125], ["N", 0.8333, 0.5, 0.2125], ["N", 0.0, 0.8333, 0.2125], ["N", 1.0, 0.3333, 0.2125], ["H", 0.3333, 1.0, 0.2321], ["H", 0.1667, 0.1667, 0.2321], ["H", 0.3333, 0.5, 0.2321], ["H", 0.5, 0.8333, 0.2321], ["H", 0.6667, 0.6667, 0.2321], ["H", 0.6667, 0.1667, 0.2321], ["H", 0.8333, 0.5, 0.2321], ["H", 0.0, 0.8333, 0.2321], ["H", 1.0, 0.3333, 0.2321], ["O", 0.942, 0.3992, 0.7533], ["O", 0.0714, 0.9445, 0.8157], ["O", 0.4023, 0.598, 0.6224], ["Sr", 0.2183, 0.273, 0.5917], ["O", 0.3405, 0.8479, 0.6384], ["O", 0.6681, 0.8654, 0.6302], ["O", 0.6057, 0.1762, 0.62], ["O", 0.1465, 0.3255, 0.9631], ["O", 0.0336, 0.1329, 0.6743], ["O", 0.8901, 0.6567, 0.6912], ["Y", 0.5817, 0.3012, 0.827], ["Sr", 0.3249, 0.5725, 0.7188], ["O", 0.1592, 0.668, 0.7155], ["O", 0.2425, 0.9931, 0.6848], ["Sr", 0.1288, 0.3757, 0.7725], ["Y", 0.1163, 0.4764, 0.9394], ["Sr", 0.7214, 0.6923, 0.7176], ["Sr", 0.3337, 0.9946, 0.6038], ["O", 0.805, 0.6803, 0.5773], ["Y", 0.729, 0.3175, 0.7687], ["O", 0.1467, 0.8127, 0.5781], ["O", 0.581, 0.2987, 0.9145], ["Sr", 0.8815, 0.9793, 0.8211], ["O", 0.0018, 0.2176, 0.8056], ["Sr", 0.4589, 0.2762, 0.7272], ["Sr", 0.0578, 0.377, 0.6682], ["O", 0.2715, 0.3417, 0.7382], ["O", 0.6867, 0.7371, 0.8014], ["O", 0.8687, 0.3562, 0.6933], ["Sr", 0.7195, 0.8443, 0.9413], ["O", 0.4468, 0.407, 0.966], ["O", 0.3574, 0.1927, 0.8413], ["Sr", 0.6726, 0.8972, 0.763], ["O", 0.3607, 0.4902, 0.863], ["O", 0.9398, 0.7505, 0.8601], ["Sr", 0.8661, 0.3707, 0.6011], ["O", 0.801, 0.4195, 0.8083], ["O", 0.3458, 0.4723, 0.8042], ["O", 0.6044, 0.6855, 0.6779], ["Sr", 0.8961, 0.308, 0.8347], ["O", 0.2941, 0.559, 0.6737], ["Sr", 0.8648, 0.6635, 0.8178], ["O", 0.4769, 0.9611, 0.5756], ["Sr", 0.2748, 0.0938, 0.7891], ["O", 0.0305, 0.8887, 0.6359], ["Sr", 0.207, 0.2975, 0.8363], ["Y", 0.5961, 0.6588, 0.6034], ["Sr", 0.8247, 0.8641, 0.6627], ["O", 0.3223, 0.221, 0.6279], ["O", 0.8401, 0.9528, 0.7281], ["Sr", 0.2343, 0.1807, 0.9485], ["Y", 0.7584, 0.7146, 0.88], ["O", 0.5321, 0.6817, 0.744], ["Sr", 0.7521, 0.11, 0.7113], ["O", 0.88, 0.8922, 0.9069], ["O", 0.6114, 0.6013, 0.9121], ["Sr", 0.7088, 0.1921, 0.9331], ["O", 0.7125, 0.4699, 0.7424], ["O", 0.9325, 0.1225, 0.861], ["O", 0.2261, 0.6532, 0.9135], ["O", 0.521, 0.3117, 0.6824], ["O", 0.2033, 0.1629, 0.9013], ["Sr", 0.1531, 0.966, 0.8586], ["Sr", 0.217, 0.6403, 0.6095], ["Sr", 0.443, 0.3355, 0.8832], ["Y", 0.6264, 0.4574, 0.9426], ["Y", 0.1719, 0.0797, 0.6563], ["O", 0.8275, 0.1611, 0.5782], ["O", 0.9973, 0.5369, 0.9628], ["O", 0.6361, 0.509, 0.6268], ["Y", 0.5383, 0.3261, 0.602], ["O", 0.0341, 0.033, 0.5768], ["Sr", 0.7606, 0.4585, 0.6638], ["O", 0.6597, 0.9952, 0.9764], ["Sr", 0.1195, 0.7388, 0.6693], ["O", 0.3549, 0.1791, 0.5755], ["Sr", 0.3376, 0.9121, 0.7221], ["O", 0.9509, 0.2754, 0.9182], ["O", 0.626, 0.7848, 0.8606], ["Sr", 0.0956, 0.0844, 0.7217], ["O", 0.5274, 0.9414, 0.6887], ["Y", 0.9322, 0.5234, 0.7215], ["O", 0.0752, 0.4855, 0.5741], ["O", 0.6442, 0.8304, 0.5758], ["Sr", 0.0011, 0.7903, 0.94], ["Sr", 0.6678, 0.0119, 0.872], ["O", 0.336, 0.656, 0.9639], ["O", 0.6362, 0.1034, 0.7506], ["Sr", 0.4284, 0.6576, 0.8959], ["Sr", 0.3684, 0.8466, 0.9397], ["O", 0.4674, 0.4724, 0.577], ["Y", 0.9833, 0.8412, 0.5953], ["O", 0.6919, 0.3623, 0.5742], ["O", 0.6623, 0.3085, 0.9666], ["Y", 0.6521, 0.002, 0.6], ["O", 0.5194, 0.2824, 0.7863], ["O", 0.6345, 0.5124, 0.8454], ["O", 0.657, 0.1674, 0.8419], ["O", 0.0063, 0.5128, 0.6377], ["Sr", 0.4448, 0.4556, 0.6588], ["Sr", 0.5251, 0.5124, 0.773], ["Y", 0.515, 0.6094, 0.8324], ["O", 0.7883, 0.6605, 0.9628], ["O", 0.9845, 0.9865, 0.9616], ["O", 0.2669, 0.051, 0.7448], ["Y", 0.4704, 0.7628, 0.6589], ["Sr", 0.4836, 0.0926, 0.6629], ["O", 0.2123, 0.9027, 0.9639], ["Y", 0.993, 0.123, 0.9003], ["O", 0.589, 0.934, 0.9153]]}, "definitions": "The barrier for holes is the channel's valence edge less the insulator's, and that for electrons is the insulator's conduction edge less the channel's. By our own rule, the glass's valence edge passes over one filled level for every 20 anions, which in oxides usually puts it 0.2 to 0.7 eV under the highest, and with nitrogen can put it further. Its conduction edge passes over up to as many empty levels that are spread over fewer than ten atoms.", "run_times": ["r²SCAN and HSE06 on the channel's crystal (4 atoms): 11 s on 16 vCPUs (Intel Xeon).", "melt, quench and vibrations of the glass with PET-MAD, 6 runs (101 atoms): 1,297 to 1,345 s each on 4 vCPUs (AMD EPYC).", "r²SCAN relaxation of the glass in the DFT code, 6 runs (101 atoms): 209 to 614 s each on 16 vCPUs (AMD EPYC, Intel Xeon).", "levels of the glass in the DFT code, once with HSE06 and twice with dielectric-dependent PBE0, 6 runs (101 atoms): 263 to 509 s each on 16 vCPUs (AMD EPYC, Intel Xeon).", "melt and quench of the insulator on the channel with PET-MAD, 10 runs (278 atoms): 696 to 3,234 s each on 16 vCPUs (AMD EPYC, Intel Xeon).", "r²SCAN relaxation of the stack in the DFT code, 10 runs (368 atoms): 458 to 1,152 s each on 16 vCPUs (Intel Xeon)."]}